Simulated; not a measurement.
{"formula": "Cu2ScGaO4", "space_group": "P-3m1", "property": "point defect", "of": {"defect": "Cu vacancy"}, "method": {"name": "DD-RSH-CAM supercell at one k-point, with the atoms held where r²SCAN left them after a search in PBEsol, and corrected for its size", "program": "VASP 6.6.1, with our DFT code for the band gap and the permittivities, and pydefect 0.10.1 for the correction"}, "notes": ["Charges from +1 to −1 were calculated, in a supercell of 96 atoms whose images lie 10.7 Å apart. There, at one mean-value k-point, away from Γ, VASP relaxed eight defect structures with PBEsol, and then, with r²SCAN, the best at each charge that the defect held. A relaxation stops, often at its first step in the second functional, once it is predicted to gain under 4 meV more in the first or 8 meV in the second, and that gain is counted. One that runs out of steps may have up to 50 meV left. The size correction (after Kumagai and Oba) uses a static permittivity of 7.4 to 13.1 by axis.", "The remaining notes are on the crystal's structure and ground state.", "r²SCAN binds monovalent Cu in oxides too weakly against divalent Cu and the metal, by about 0.1 eV for each Cu atom in our test against measurement. So it makes Cu₂O unstable against CuO and Cu, though the real one is stable.", "r²SCAN puts Cu's and Ag's filled d levels too high, so such a compound's gap is typically 0.8 to 1.5 eV too narrow, and can close."], "caution": "Some of these results are doubtful; see the notes after them.", "structure": {"cell": {"a": 3.092, "c": 11.411}, "sites": [["Cu", "2d", "1/3", "2/3", 0.2538], ["Sc", "1a", 0, 0, 0], ["Ga", "1b", 0, 0, 0.5], ["O", "2d", "1/3", "2/3", 0.0937], ["O", "2d", "1/3", "2/3", 0.4154]], "relaxed_in": "r²SCAN", "starting_structure": "a calculated one from the Open Quantum Materials Database"}, "values": {"stable_charges": null, "transition_levels": null}, "ground_state": {"method": "r²SCAN", "program": "our DFT code", "energy_above_hull_meV_per_atom": 38, "magnetic_order": "none"}, "notes_on_the_results": {"notes": ["VASP then ran DD-RSH-CAM on three of the defect's structures and on the perfect cell, with the atoms held. Those are the states that were stable in r²SCAN or might become so, and the hybrid hasn't tested any other charge. The valence-band top is the perfect cell's highest level, moved by r²SCAN's step from its k-point to the true top, and the gap of 3.3 eV is DD-RSH-CAM's by our DFT code. DD-RSH-CAM's share of exact exchange falls from 100% at short range to 18% at long range, which is the inverse of the crystal's electronic permittivity, and is half way between at 0.3 Å. In our tests DD-RSH-CAM gives Cu₂O its measured gap, but makes those of CuCl, CuBr and CuI 0.5 to 0.8 eV too wide.", "Its levels in DD-RSH-CAM aren't settled, since not every run finished soundly.", "Counting from the valence-band top, the study from r²SCAN's energies, in HSE06's gap of 2.5 eV, has (0/−1) at 0.07 eV. That puts (0/−1) 2.45 eV below HSE06's conduction-band bottom.", "These further numbers aren't settled. By DD-RSH-CAM's own states, at 0 and −1, (0/−1) lies 1.63 eV below the conduction-band bottom."], "on_the_method": {"known_error": "This sort of defect wasn't checked systematically, but donors' levels deeper than 0.1 eV were 0.4 eV from measured ones on average, and anion vacancies' 0.2 eV."}}, "run_times": {"this_property": ["Our DFT code, r²SCAN DFPT permittivity and Born charges with their ground state (8 atoms, 225 k-points, further k-points of its own for the field's response): 8 s on 16 vCPUs (AMD EPYC).", "Our DFT code, RPA@r²SCAN dielectric matrix at one q-point with its ground state (8 atoms, 9 k-points, 848 empty bands, 150 eV screening cutoff): 19 s on 4 vCPUs (Intel Xeon).", "Our DFT code, DD-RSH-CAM single point (8 atoms, 225 k-points): 43 s on 16 vCPUs (Intel Xeon).", "Our DFT code, DD-RSH-CAM's screened stand-in single point with band energies (8 atoms, 225 k-points, bands at 3 k-points): 63 s on 16 vCPUs (Intel Xeon).", "Our DFT code, r²SCAN single point (8 atoms, 144 k-points): 5 s on 4 vCPUs (AMD EPYC).", "Our DFT code, HSE06 single point with band energies (8 atoms, 225 k-points, bands at 3 k-points): 69 s on 16 vCPUs (AMD EPYC).", "Our DFT code, r²SCAN single point with band energies (8 atoms, 225 k-points, bands at 4 k-points): 9 s on 4 vCPUs (AMD EPYC).", "Our DFT code, r²SCAN DFPT Γ-point phonons, permittivity and Born charges with their ground state (8 atoms, 225 k-points, further k-points of its own for the field's response): 17 s on 16 vCPUs (AMD EPYC).", "pydefect, finite-size charge corrections, 9 runs: 2 to 3 s each on 4 vCPUs, summing to 21 s.", "Its runs, timed or not, include those on the perfect crystal, and the semilocal search for the defect's structures."]}}